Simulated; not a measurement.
{"formula": "ZrTi2Sb", "space_group": "Cmcm", "property": "magnetic moments under pressure", "method": {"name": "r²SCAN, from cells of slightly less and more volume with the shape and atoms relaxed, at 0 K", "program": "dft", "known_error": "In our tests of r²SCAN on three strongly magnetic metals, the net moment's fall with pressure was within 12% of the measured one in two of them, but three times too small in YFe₂, and in 29 crystals whose d ln m/d ln V was 1 or more, another meta-GGA found no magnetic order in half, and typically differed by a factor of two in the rest."}, "notes": ["The values leave out spin–orbit coupling.", "The remaining notes are on the crystal's structure and ground state.", "r²SCAN can give a metal moments that are too large, or that the real one lacks, and can choose the wrong order."], "structure": {"cell": {"a": 3.961, "b": 20.368, "c": 3.966}, "sites": [["Zr", "4c", 0, 0.1987, 0.25], ["Ti", "4c", 0, 0.5535, 0.25], ["Ti", "4c", 0, 0.9469, 0.25], ["Sb", "4c", 0, 0.344, 0.25]], "relaxed_in": "r²SCAN", "starting_structure": "a calculated one from the Alexandria database"}, "values": {"log_moment_slope_with_log_volume": 1.65, "hydrostatic_bulk_modulus_GPa": 116}, "ground_state": {"method": "r²SCAN", "program": "dft", "energy_above_hull_meV_per_atom": 0, "magnetic_order": "antiferromagnetic"}, "notes_on_the_results": {"notes": ["With 2% less and more volume (steps of 0.02 in ln V), and the shape and atoms relaxed, in the same magnetic order, the pressure changes by +2.41 and −2.22 GPa, which is a bulk modulus of 116 GPa. Each 1% of volume changes a by 0.31%, b by 0.33% and c by 0.36%.", "The integral of the spin density's size, which is 0.43 μB per atom, changes by −3.37% when squeezed and by +3.22% when stretched, so d ln m/d ln V is 1.65."]}, "run_times": {"this_property": ["r²SCAN relaxation in a fixed cell, 8 runs (8 atoms, 560 k-points, spin-polarised): from 37 s (2 steps) to 57 s (4 steps) on 16 vCPUs (AMD EPYC), summing to 6.2 min."]}}